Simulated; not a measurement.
{"formula": "Ni7CuZn4", "space_group": "P-1", "property": "orbital make-up of the electronic states", "method": {"name": "r²SCAN, with Löwdin's projections of the states", "program": "our DFT code", "known_error": "In our tests on 61 crystals, our DFT code and VASP agreed within 0.05 eV on a centre and 1 point on a share nine times in ten, but another choice of orbitals often changes a share by 10 to 60% of itself, and typically moves a centre by 0.1 eV, or by 0.3 for an early metal's d and 0.7 for a metal's p."}, "notes": ["Our DFT code projects the states on free atoms' orbitals, made orthogonal by Löwdin's method, and our own script averages over energy, so counts and shares are approximate.", "A shell's centre is the mean energy of the middle 80% of its filled states, over all its element's atoms, and its marks are the means around their 10% and 90% points. Its count includes its share of the bonds, so a formally empty shell has one too.", "In our tests against measurement (in arXiv:1505.05245 and arXiv:2007.11150), r²SCAN put the d states of Zn and Cd 1.6 to 3.2 eV too high.", "Energies are from the Fermi level, and states are counted down to −12 eV, or −17 for Zn 3d. A shell may have gaps between its marks, so its centre is a mean and needn't be a level. Weight in a distant band can pull a mark far out, and the centre too.", "Densities of states are of both spins, and are converged to about 5%, except beside narrow peaks and in dips. Those at the Fermi level are averaged over about 0.1 eV, so beside a steep edge they take in its tail.", "The rest of the states lies in shells that aren't named, such as most elements' outer s, or in no orbital, as between the atoms. Most metals' empty p shells aren't projected on, so their neighbours' counts and shares take in part of that weight."], "caution": "The crystal's structure or ground state is in some doubt; see the notes after the results.", "structure": {"cell": {"a": 4.38, "b": 5.016, "c": 6.639, "alpha": 78.89, "beta": 71.33, "gamma": 89.72}, "sites": [["Ni", "1a", 0, 0, 0], ["Ni", "2i", 0.1718, 0.4169, 0.3305], ["Ni", "2i", 0.3303, 0.834, 0.6683], ["Ni", "2i", 0.4976, 0.7486, 0.9967], ["Cu", "1c", 0, 0.5, 0], ["Zn", "2i", 0.1733, 0.9217, 0.329], ["Zn", "2i", 0.3276, 0.3364, 0.6701]], "relaxed_in": "r²SCAN", "starting_structure": "a calculated one from the Alexandria database"}, "values": {"filled_shells": {"Ni 3d": {"electrons_per_atom": 9.0, "centre_eV": -1.71, "lower_mark_eV": -3.5, "upper_mark_eV": -0.5}, "Cu 3d": {"electrons_per_atom": 9.7, "centre_eV": -3.17, "lower_mark_eV": -4.3, "upper_mark_eV": -1.5}, "Zn 3d": {"electrons_per_atom": 10.0, "centre_eV": -7.55, "lower_mark_eV": -8.0, "upper_mark_eV": -6.8}}, "states_at_the_fermi_level_per_eV_per_atom": 0.72, "mean_states_per_eV_per_atom_in_ranges_from_the_fermi_level": {"−1.5 to 0 eV": 1.7, "−0.3 to 0 eV": 0.84, "0 to 0.3 eV": 0.6, "0 to 1.5 eV": 0.41}, "shares_at_the_fermi_level_percent": {"Ni 3d": 79, "Cu 3d": 2, "Zn 3d": 1, "the rest": 18}, "states_at_the_fermi_level_per_eV_per_atom_of_its_element": {"Ni 3d": 0.97, "Cu 3d": 0.17, "Zn 3d": 0.012}}, "ground_state": {"method": "r²SCAN", "program": "our DFT code", "energy_above_hull_meV_per_atom": 64, "magnetic_order": "ferromagnetic", "kind_of_order_is_decided_in_this_method": false}, "notes_on_the_results": {"notes": ["Within 1.5 eV of the Fermi level the density of states, per eV and atom and averaged over about 0.1 eV, is highest (2.48) at −0.75 eV. It stays above half of that from −2.88 to −0.38 eV, which reaches beyond those 1.5 eV. Within 1.5 eV of the Fermi level it is lowest (0.27) at the upper end of that range.", "The remaining notes are on the crystal's structure and ground state.", "The magnetic order is undecided, since the lowest states are too close to rank with confidence. DFT often gives a metal weak moments that the real one lacks, so this one's may not be real."]}, "run_times": {"this_property": ["Our DFT code, r²SCAN single point with density of states (12 atoms, 378 k-points, 2,464-point k-mesh for the density of states, spin-polarised): 9.3 min on 16 vCPUs (Intel Xeon)."]}}